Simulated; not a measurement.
{"formula": "Sc2TiGaN", "space_group": "P4/mmm", "property": "magnetic moments under pressure", "method": {"name": "r²SCAN, from cells of slightly less and more volume with the shape and atoms relaxed, at 0 K", "program": "dft", "known_error": "In our tests of r²SCAN on three strongly magnetic metals, the net moment's fall with pressure was within 12% of the measured one in two of them, but three times too small in YFe₂, and in 29 crystals whose d ln m/d ln V was 1 or more, another meta-GGA found no magnetic order in half, and typically differed by a factor of two in the rest."}, "notes": ["The remaining notes are on the crystal's structure and ground state.", "r²SCAN can give a metal moments that are too large, or that the real one lacks, and can choose the wrong order."], "values": {"log_moment_slope_with_log_volume": 2.38, "hydrostatic_bulk_modulus_GPa": 128}, "structure": {"cell": {"a": 4.382, "c": 4.097}, "sites": [["Sc", "2e", 0, 0.5, 0.5], ["Ti", "1a", 0, 0, 0], ["Ga", "1c", 0.5, 0.5, 0], ["N", "1b", 0, 0, 0.5]], "relaxed_in": "r²SCAN", "starting_structure": "a calculated one from the Alexandria database"}, "ground_state": {"method": "r²SCAN", "program": "dft", "energy_above_hull_meV_per_atom": 58, "magnetic_order": "antiferromagnetic"}, "notes_on_the_results": {"notes": ["With 2% less and more volume (steps of 0.02 in ln V), and the shape and atoms relaxed, in the same magnetic order, the pressure changes by +2.66 and −2.44 GPa, which is a bulk modulus of 128 GPa. Each 1% of volume changes a by 0.37% and c by 0.26%.", "The integral of the spin density's size, which is 0.18 μB per atom, changes by −4.65% when squeezed and by +4.85% when stretched, so d ln m/d ln V is 2.38."]}, "run_times": {"this_property": ["r²SCAN relaxation in a fixed cell, 7 runs (10 atoms, 588 k-points, spin-polarised, 1 step): 7 to 15 s each on 16 vCPUs (AMD EPYC), summing to 84 s."]}}